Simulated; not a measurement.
{"reaction": "SiF4(CO) → SiF4 + CO", "what": "Loss of CO from carbonyltetrafluorosilicon as a neutral molecule, in the gas", "ligands": {"CO": "carbonyl"}, "about": "Each species is calculated as one uncharged molecule in vacuum, in its lowest form found, whatever its form in a real solid, liquid or vapour. Molecules are chosen to fill series, and some have never been made.", "series": ["Loss of CO from MF4(CO) as a neutral molecule, in the gas", "Loss of L from SiF4L as a neutral molecule, in the gas"], "method": {"program": "The DFT code, in Gaussian basis sets, with all electrons and scalar relativity (X2C).", "structures": "Shapes, conformers and spins were searched with the learned potential OrbMol-v2. The lowest few of each spin were then relaxed in PBE0-D3(BJ), which also gave the harmonic vibrations. That used x2c-TZVPPall on C and H, and the energies' basis on other atoms.", "energies": "Single points on those structures, each with a search for lower electronic states, in x2c-TZVPPall (quadruple zeta from K on) with added diffuse functions, and with no counterpoise correction. Open shells are unrestricted, and so is a singlet where that lowers it. Each species has the spin that is lowest in ωB97M-V, which is the main method. ωB97M(2) is a double hybrid.", "CCSD(T)": "On restricted Hartree–Fock orbitals, in x2c-TZVPPall, plus MP2's change on going to x2c-QZVPPall with added diffuse functions. Hf to Hg instead have cc-pwCVTZ-PP and cc-pwCVQZ-PP, with core potentials. The valence is correlated, with any shells just under it, and the rest is frozen. It isn't extrapolated to a complete basis.", "thermal_terms": "An ideal gas at 1 bar, of rigid rotors with PBE0-D3(BJ)'s unscaled harmonic vibrations. The entropy of modes under about 100 cm⁻¹ is damped by Grimme's formula. Only one conformer counts, so entropies and free energies of floppy molecules are rough. All the methods share these terms, and the spin–orbit shift.", "charges_and_bond_orders": "Intrinsic charges and spin populations come from the DFT code's own form of intrinsic atomic orbitals, and bond orders are Wiberg–Mayer indices in similar orbitals.", "spin_orbit_coupling": "Only degenerate radicals' first-order lowering is counted, from their PBE0 orbitals, or for a free atom from the DFT code's built-in PBE atom."}, "check_against_measurements": "This reaction counts as unchecked, as the check had too few cases like it. On 25 measured binding enthalpies of neutral ligands (mostly CO on transition metals, and amines and ethers on group 13), ωB97M-V is off by a mean of 13 kJ/mol (12%), and misses the marks that were set beforehand.", "check_of_the_search": "Of 139 random reactions that were searched again, with 2.5 times the effort and other random starts, 0 of 263 species and 2 of 32 saddles came out over 4 kJ/mol lower. The largest fall in a barrier was 41 kJ/mol (13%). The reaction enthalpies moved by a mean of 0.1 kJ/mol (0.04%). That leaves out 1 whose repeat hadn't ended.", "products_less_reactants": {"enthalpy_at_298_K_kJ_per_mol": {"ωB97M-V": 3.5, "PBE0-D3(BJ)": 3.7, "r²SCAN-D4": 3.2, "ωB97M(2)": 2.8, "CCSD(T)": 2.4}, "agreement": "The 5 values leave its sign open, as at least one is within 4 kJ/mol of zero. They span 1 kJ/mol.", "its_parts_kJ_per_mol": {"ωB97M-V electronic energy": 7.4, "spin–orbit shift": 0.0, "PBE0-D3(BJ) zero-point energy": -1.9, "heating to 298 K": -1.9}, "PBE0-D3(BJ)_entropy_at_298_K_J_per_mol_K": 97, "ωB97M-V_Gibbs_energy_at_1_bar_kJ_per_mol": {"298 K": -25, "500 K": -48, "700 K": -71}, "D3(BJ)_dispersion's_part_of_PBE0's_value_kJ_per_mol": 3.5}, "the_broken_bond_in_PBE0-D3(BJ)": {"ligand": "CO", "binds": "not bonded to the centre", "distances_Å": {"Si–C": 3.421}, "bond_order": 0.03, "ligand's_intrinsic_charge_e": 0.02, "ligand's_Bader_charge_e": 0.01, "electronic_energy_to_part_the_unrelaxed_fragments_kJ_per_mol": 8, "their_relaxation_afterwards_kJ_per_mol": {"the rest": 0, "the ligand": 0}}, "ceilings_on_the_rate": {"method": "A rough ceiling, as no path was searched: the equilibrium constant, times the rate at which the two products would rejoin if every collision of hard spheres 5 Å across did so, and at most kT/h. A barrier to rejoining, a change of spin or the need to line up makes the real rate lower, perhaps by powers of ten. It's the forward rate alone, in the high-pressure limit, so a small molecule at a reactor's pressure can be far slower, and a surface far faster. The rates aren't checked against measurements, and an error of 10 kJ/mol changes one 8-fold at 300 °C. The methods share their entropies, whose error can be tenfold too, and isn't in the spread.", "200 °C": "In every method it's at the cap that kT/h sets, 10^13.0 per s, so the energies don't limit it.", "300 °C": "In every method it's at the cap that kT/h sets, 10^13.1 per s, so the energies don't limit it.", "400 °C": "In every method it's at the cap that kT/h sets, 10^13.1 per s, so the energies don't limit it."}, "species": [{"species": "SiF4(CO)", "name": "carbonyltetrafluorosilicon", "formula": "CF4OSi", "spin": "singlet", "starts_relaxed": {"by the learned potential": 32, "by DFT, until clearly higher": 4}, "in_PBE0-D3(BJ)": {"bonds_to_the_centre": [{"ligand": "F", "count": 4, "distances_Å": {"Si–F": 1.561}, "bond_order": 0.7, "relaxed_force_constant_N_per_m": 626, "ligand's_intrinsic_charge_e": -0.54}, {"ligand": "CO", "count": 1, "binds": "not bonded to the centre", "distances_Å": {"Si–C": 3.421}, "bond_order": 0.03, "ligand's_intrinsic_charge_e": 0.02}], "angles_degrees": {"F–Si–F": [109, 110]}, "centre's_charge_e": {"intrinsic": 2.15, "Bader": 3.35}, "dipole_moment_D": 0.48, "highest_filled_level_eV": -10.97, "orbital_gap_eV": 10.06, "zero_point_energy_kJ_per_mol": 48.3, "entropy_at_298_K_J_per_mol_K": 385, "strongest_harmonic_infrared_bands_[cm⁻¹,km/mol]": [[377, 143], [1014, 263], [1027, 426], [2246, 89]], "atoms_Å": "Si 0.000 0.000 0.000; F 1.539 -0.128 -0.234; F -0.757 -0.027 -1.365; F -0.504 -1.156 0.920; F -0.288 1.365 0.707; C 0.621 -2.986 -1.550; O 0.817 -3.967 -2.060"}}, {"species": "SiF4", "name": "silicon tetrafluoride", "formula": "F4Si", "spin": "singlet", "starts_relaxed": {"by the learned potential": 16, "by DFT, until clearly higher": 3}, "in_PBE0-D3(BJ)": {"bonds_to_the_centre": [{"ligand": "F", "count": 4, "distances_Å": {"Si–F": 1.561}, "bond_order": 0.7, "relaxed_force_constant_N_per_m": 631, "ligand's_intrinsic_charge_e": -0.54}], "angles_degrees": {"F–Si–F": [109]}, "centre's_charge_e": {"intrinsic": 2.17, "Bader": 3.35}, "dipole_moment_D": 0.0, "highest_filled_level_eV": -12.8, "orbital_gap_eV": 12.28, "zero_point_energy_kJ_per_mol": 33.0, "entropy_at_298_K_J_per_mol_K": 284, "strongest_harmonic_infrared_bands_[cm⁻¹,km/mol]": [[379, 132], [1026, 688]], "atoms_Å": "Si 0.000 0.000 0.000; F -0.203 -1.107 -1.082; F -1.383 0.619 0.378; F 0.654 -0.628 1.271; F 0.932 1.117 -0.567"}}, {"species": "CO", "name": "carbon monoxide", "formula": "CO", "smiles": "[C-]#[O+]", "spin": "singlet"}], "notes_on_the_results": {"remarks": ["In the lowest form found, CO is only loosely held, over 1.3 times the sum of the covalent radii from the centre."]}, "run_times": ["search over shapes, conformers and spins, with the learned potential OrbMol-v2, 3 runs (2 to 7 atoms): 11 to 31 s each on 4 vCPUs (AMD EPYC, Intel Xeon).", "PBE0-D3(BJ) relaxations and vibrations, in the DFT code, 3 runs (2 to 7 atoms): 6 to 137 s each on 4 vCPUs (AMD EPYC).", "single points in four functionals, with PBE0's charges and bond orders, in the DFT code, 3 runs (2 to 7 atoms): 9 to 52 s each on 4 vCPUs (AMD EPYC).", "CCSD(T) in a triple-zeta basis, and MP2 in a quadruple-zeta one, in the DFT code, 2 runs (5 to 7 atoms): 8 to 43 s each on 8 vCPUs (AMD EPYC).", "CCSD(T) in a triple-zeta basis, and MP2 in a quadruple-zeta one, in the DFT code (2 atoms): 3 s on 4 vCPUs (AMD EPYC).", "PBE0-D3(BJ) single points of the two unrelaxed fragments, in the DFT code (5 atoms): 9 s on 4 vCPUs (AMD EPYC)."]}